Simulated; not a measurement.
{"formula": "La2CuCdAs2O2", "space_group": "P-4m2", "property": "orbital make-up of the electronic states", "method": {"name": "r²SCAN, with Löwdin's projections of the states", "program": "our DFT code", "known_error": "In our tests on 61 crystals, our DFT code and VASP agreed within 0.05 eV on a centre and 1 point on a share nine times in ten, but another choice of orbitals often changes a share by 10 to 60% of itself, and typically moves a centre by 0.1 eV, or by 0.3 for an early metal's d and 0.7 for a metal's p."}, "notes": ["Our DFT code projects the states on free atoms' orbitals, made orthogonal by Löwdin's method, and our own script averages over energy, so counts and shares are approximate.", "A shell's centre is the mean energy of the middle 80% of its filled states, over all its element's atoms, and its marks are the means around their 10% and 90% points. Its count includes its share of the bonds, so a formally empty shell has one too.", "What a shell has below the lowest energy that is counted, as in the 2s bands of N, O and F, is left out, so its count can be short.", "In our tests against measurement (in arXiv:1505.05245 and arXiv:2007.11150), r²SCAN put the d states of Zn and Cd 1.6 to 3.2 eV too high.", "Energies are from the Fermi level, and states are counted down to −12 eV, or −17 for Cd 4d and As 4s. A shell may have gaps between its marks, so its centre is a mean and needn't be a level. Weight in a distant band can pull a mark far out, and the centre too.", "Densities of states are of both spins, and are converged to about 5%, except beside narrow peaks and in dips. Those at the Fermi level are averaged over about 0.1 eV, so beside a steep edge they take in its tail.", "The rest of the states lies in shells that aren't named, such as most elements' outer s, or in no orbital, as between the atoms. Most metals' empty p shells aren't projected on, so their neighbours' counts and shares take in part of that weight.", "The d shell of La is wide enough to take in part of the neighbours' states, so its weight in the filled states and at the Fermi level can be too high.", "The f shell of La is empty in the free atom, so its count is mixed in from other states, and its weight in the filled states and at the Fermi level depends much on the projection.", "The remaining notes are on the crystal's structure and ground state.", "r²SCAN binds monovalent Cu in oxides too weakly against divalent Cu and the metal, by about 0.1 eV for each Cu atom in our test against measurement. So it makes Cu₂O unstable against CuO and Cu, though the real one is stable."], "structure": {"cell": {"a": 4.096, "c": 9.344}, "sites": [["La", "2g", 0, 0.5, 0.3699], ["Cu", "1a", 0, 0, 0], ["Cd", "1b", 0.5, 0.5, 0], ["As", "2g", 0, 0.5, 0.8232], ["O", "1c", 0.5, 0.5, 0.5], ["O", "1d", 0, 0, 0.5]], "relaxed_in": "r²SCAN", "starting_structure": "a calculated one from the Open Quantum Materials Database"}, "values": {"filled_shells": {"La 5d": {"electrons_per_atom": 1.4, "centre_eV": -3.69, "lower_mark_eV": -6.3, "upper_mark_eV": -1.5}, "La 4f": {"electrons_per_atom": 0.2, "centre_eV": -2.75, "lower_mark_eV": -4.1, "upper_mark_eV": -0.6}, "Cu 3d": {"electrons_per_atom": 9.8, "centre_eV": -2.43, "lower_mark_eV": -3.1, "upper_mark_eV": -1.2}, "Cd 4d": {"electrons_per_atom": 9.9, "centre_eV": -8.71, "lower_mark_eV": -9.4, "upper_mark_eV": -8.2}, "As 4s": {"electrons_per_atom": 1.7, "centre_eV": -10.53, "lower_mark_eV": -11.3, "upper_mark_eV": -6.1}, "As 4p": {"electrons_per_atom": 4.2, "centre_eV": -2.2, "lower_mark_eV": -4.7, "upper_mark_eV": -0.4}, "O 2p": {"electrons_per_atom": 4.7, "centre_eV": -3.49, "lower_mark_eV": -4.2, "upper_mark_eV": -2.5}}, "states_at_the_fermi_level_per_eV_per_atom": 0.22, "mean_states_per_eV_per_atom_in_ranges_from_the_fermi_level": {"−1.5 to 0 eV": 0.48, "−0.3 to 0 eV": 0.27, "0 to 0.3 eV": 0.23, "0 to 1.5 eV": 0.083}, "shares_at_the_fermi_level_percent": {"As 4p": 66, "Cu 3d": 16, "La 5d": 6, "O 2p": 3, "La 4f": 3, "Cd 4d": 1, "As 4s": 1, "the rest": 5}, "states_at_the_fermi_level_per_eV_per_atom_of_its_element": {"La 5d": 0.055, "La 4f": 0.022, "Cu 3d": 0.28, "Cd 4d": 0.025, "As 4s": 0.007, "As 4p": 0.58, "O 2p": 0.024}}, "ground_state": {"method": "r²SCAN", "program": "our DFT code", "energy_above_hull_meV_per_atom": 36, "magnetic_order": "none"}, "notes_on_the_results": {"notes": ["Within 1.5 eV of the Fermi level the density of states, per eV and atom and averaged over about 0.1 eV, is highest (0.64) at −0.50 eV. It stays above half of that from −1.83 to −0.23 eV, which reaches beyond those 1.5 eV. Within 1.5 eV of the Fermi level it is lowest (0.000) at +1.45 eV."]}, "run_times": {"this_property": ["Our DFT code, r²SCAN single point with density of states (8 atoms, 324 k-points, 1,792-point k-mesh for the density of states): 34 s on 16 vCPUs (Intel Xeon)."]}}